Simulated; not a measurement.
{"formula": "SrAg2As2", "space_group": "I4/mmm", "property": "electric field gradients and quadrupole couplings", "method": {"name": "r²SCAN", "program": "dft", "known_error": "In our tests on 74 crystals, 83 quadrupole couplings of various elements lay typically 10% from the measured ones, and within 25% four times in five, though small ones can be far off."}, "notes": ["The gradients are for atoms at rest. Vzz is the tensor's principal value of largest size. A coupling is the size of eQVzz/h, for the isotope's tabulated quadrupole moment Q (Stone, IAEA, INDC(NDS)-0833, 2021)."], "caution": "Some of these results are doubtful; see the notes after them.", "structure": {"cell": {"a": 4.382, "c": 11.584}, "sites": [["Sr", "2a", 0, 0, 0], ["Ag", "4d", 0, 0.5, 0.25], ["As", "4e", 0, 0, 0.3888]], "relaxed_in": "r²SCAN", "starting_structure": "a calculated one from the Alexandria database"}, "values": {"sites": {"Sr": {"Vzz_1e21_V_per_m2": 0.62, "asymmetry": 0.0, "isotope": "87Sr", "quadrupole_coupling_size_MHz": 4.58, "highest_NQR_line_MHz": 0.763}, "Ag": {"Vzz_1e21_V_per_m2": -1.54, "asymmetry": 0.0}, "As": {"Vzz_1e21_V_per_m2": 21.5, "asymmetry": 0.0, "Vzz_axis": "along c (towards a neighbouring As)", "isotope": "75As", "quadrupole_coupling_size_MHz": 162, "highest_NQR_line_MHz": 80.9}}}, "ground_state": {"method": "r²SCAN", "program": "dft", "energy_above_hull_meV_per_atom": 41, "magnetic_order": "none"}, "notes_on_the_results": {"notes": ["By Löwdin's projections, As's p orbital along the axis of Vzz holds 1.04 electrons, and the two across it 1.42 each on average. These counts move charge from anions to cations, so they compare only between sites with like neighbours, and to about 0.03 electron. In our tests such counts followed large changes of a gradient, but not always those of about 10%.", "At Sr and Ag, a coarser mesh of k-points may change the gradient by up to a quarter, or by 0.04 × 10²¹ V/m² where it is small."]}, "run_times": {"this_property": ["r²SCAN single point with electric field gradients (5 atoms, 4,000 k-points): 11 s on 16 vCPUs (AMD EPYC).", "r²SCAN single point with electric field gradients (5 atoms, 1,728 k-points): 22 s on 4 vCPUs (AMD EPYC).", "r²SCAN single point (5 atoms, 864 k-points): 16 s on 4 vCPUs (AMD EPYC).", "Together these used 5.5 vCPU-minutes."]}}